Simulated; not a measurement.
{"formula": "SmAg2Si2", "space_group": "I4/mmm", "property": "surface energy and work function", "of": {"face": "(1 0 1)", "termination": "half a plane of Sm, with Ag at 0.97 Å beneath it as cut"}, "method": {"name": "r²SCAN on a slab", "program": "our DFT code", "known_error": "In our r²SCAN tests, work functions were 0.2 eV too low on average and up to 0.7 (37 faces of 16 crystals), and five elements' mean surface energies within 21% of measurement; compounds' are untested."}, "notes": ["The surface stress is rough: in our test on one face of a metal, it went from 0.8 to 1.9 N/m with the mesh and the thickness.", "The cut leaves half of one plane on each side, and a face that ends in a whole plane can have very different values.", "The cut breaks 16.6 Sm–Ag (3.39 Å), 16.6 Sm–Si (3.18 Å), 8.3 Ag–Ag (2.96 Å) and 8.3 Ag–Si (2.59 Å) bonds per nm², for the two new faces together.", "The slab is bare and stoichiometric. A learned potential (PET-OMat) chose its cut and starting positions, from which r²SCAN relaxed it. A reconstruction may have been missed, and no other thickness was tried.", "The remaining notes are on the crystal's structure and ground state.", "Sm is calculated as trivalent, with its 4f electrons held in the core, so their moment and levels are left out. Its PAW file is pslibrary's, regenerated with an added f projector that was set by agreement with VASP."], "values": {"surface_energy_J_per_m2": 1.37, "work_function_eV": 2.75, "tensile_surface_stress_averaged_over_directions_N_per_m": 0.4, "outer_atoms_move_out_from_slab_middle_A": {"Sm": -0.37}}, "structure": {"cell": {"a": 4.188, "c": 10.688}, "sites": [["Sm", "2a", 0, 0, 0], ["Ag", "4d", 0, 0.5, 0.25], ["Si", "4e", 0, 0, 0.3923]], "relaxed_in": "r²SCAN", "starting_structure": "a measured one from the Crystallography Open Database", "slab": {"atoms": 40, "thickness_A": 15.6, "surface_cell": {"a": 6.11, "b": 8.38, "gamma": 70.0}}}, "ground_state": {"method": "r²SCAN", "program": "our DFT code", "energy_above_hull_meV_per_atom": 0, "magnetic_order_without_4f_moments": "none"}, "notes_on_the_results": {"notes": ["Another cut of this face gives 1.43 J/m², as the mean of its two sides."]}, "run_times": {"this_property": ["The learned potential PET-OMat, first guess at the structure, which DFT may not use (5 atoms): 11 s on 4 vCPUs (AMD EPYC).", "The learned potential PET-OMat, screening and relaxations of candidate slabs, 3 runs (at most 112 atoms): from 31 s (1 face) to 2.1 min (12 faces) on 16 vCPUs (AMD EPYC), summing to 3.1 min.", "Our DFT code, r²SCAN relaxation in a fixed cell, 5 runs (cell with vacuum): from 17 s (15 atoms, 81 k-points, 4 steps) to 86 s (40 atoms, 30 k-points, 5 steps) on 16 vCPUs (AMD EPYC), summing to 3.9 min.", "Our DFT code, r²SCAN single point, 6 runs: from 19 s (10 atoms, 1,300 k-points) to 89 s (40 atoms, 63 k-points, cell with vacuum) on 16 vCPUs (AMD EPYC), summing to 4.5 min.", "Our DFT code, r²SCAN single point, 4 runs: from 15 s (5 atoms, 13×13×13 k-mesh) to 59 s (5 atoms, 2,340 k-points) on 4 vCPUs (AMD EPYC), summing to 2.8 min.", "Together these used 3.3 vCPU-hours.", "These runs were for 5 cuts of its faces together."]}}